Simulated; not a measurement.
{"formula": "V3CoRh2", "space_group": "Cmmm", "property": "electric field gradients and quadrupole couplings", "method": {"name": "r²SCAN", "program": "dft", "known_error": "In our tests on 74 crystals, none a known magnet or with a U, 83 quadrupole couplings lay typically 10% from the measured ones, but small ones can be far off, and in four salts with nearly degenerate d orbitals Fe's Mössbauer splittings were mostly 1.6 to 3 times too large."}, "notes": ["The gradients are for atoms at rest. Vzz is the tensor's principal value of largest size. A coupling is the size of eQVzz/h, for the isotope's tabulated quadrupole moment Q (Stone, IAEA, INDC(NDS)-0833, 2021). A site's number counts its element's sites in the structure's order.", "The remaining notes are on the crystal's structure and ground state.", "r²SCAN puts the magnetic metals Cr, Fe and Co too low in energy beside many of their compounds, so one that has been made can seem unstable, most of all where that element is among its competing phases.", "r²SCAN can give a metal moments that are too large, or that the real one lacks, and can choose the wrong order."], "caution": "Some of these results are doubtful; see the notes after them.", "structure": {"cell": {"a": 3.834, "b": 11.464, "c": 7.076}, "sites": [["V", "4k", 0, 0, 0.2449], ["V", "8n", 0, 0.3302, 0.2397], ["Co", "4i", 0, 0.1691, 0], ["Rh", "2b", 0.5, 0, 0], ["Rh", "2c", 0.5, 0, 0.5], ["Rh", "4j", 0, 0.1664, 0.5]], "relaxed_in": "r²SCAN", "starting_structure": "a calculated one from the Alexandria database"}, "values": {"sites": {"V1": {"Vzz_1e21_V_per_m2": 0.79, "asymmetry": 0.29, "Vzz_axis": "at 49° to its shortest bond (to Rh)", "isotope": "51V", "quadrupole_coupling_size_MHz": 0.999, "highest_NQR_line_MHz": 0.212}, "V2": {"Vzz_1e21_V_per_m2": 1.75, "asymmetry": 0.05, "Vzz_axis": "along c", "isotope": "51V", "quadrupole_coupling_size_MHz": 2.2, "highest_NQR_line_MHz": 0.472}, "Co": {"Vzz_1e21_V_per_m2": 0.66, "asymmetry": 0.13, "isotope": "59Co", "quadrupole_coupling_size_MHz": 6.73, "highest_NQR_line_MHz": 1.44}, "Rh1": {"Vzz_1e21_V_per_m2": 2.2, "asymmetry": 0.78}, "Rh2": {"Vzz_1e21_V_per_m2": 7.34, "asymmetry": 0.15}, "Rh3": {"Vzz_1e21_V_per_m2": 5.15, "asymmetry": 0.13}}}, "ground_state": {"method": "r²SCAN", "program": "dft", "energy_above_hull_meV_per_atom": 69, "magnetic_order": "antiferromagnetic", "kind_of_order_is_decided_in_this_method": false}, "notes_on_the_results": {"notes": ["At V1, a coarser mesh of k-points changes the gradient by 6%.", "By Löwdin's projections, V1's d orbitals hold 3.88 electrons, and dxy + dx²−y² − (dxz + dyz)/2 − dz² is +0.10, with z along the axis of Vzz; V2's d orbitals hold 3.90 electrons, and dxy + dx²−y² − (dxz + dyz)/2 − dz² is +0.18, with z along the axis of Vzz. These counts move charge from anions to cations, so they compare only between sites with like neighbours, and to about 0.03 electron. A positive imbalance makes Vzz more positive, but uneven p orbitals, which aren't counted, often outweigh it.", "At Co, Rh1, Rh2 and Rh3, a coarser mesh of k-points may change the gradient by up to a quarter, or by 0.04 × 10²¹ V/m² where it is small.", "The gradients are those of the magnetic state, whose order, uneven filling of the orbitals or slight distortion can give a site a gradient or an asymmetry that the structure's symmetry forbids. Where it makes a site's atoms differ, the largest is given. Vzz runs from +0.87 to +1.75 at V2. An NQR line leaves out the hyperfine field of that order, which would split it.", "The remaining notes are on the crystal's structure and ground state.", "The magnetic order is undecided, since the lowest states are too close to rank with confidence.", "In its magnetic order, a distortion shifts atoms by up to 0.01 Å, which is averaged out in the structure that is given."]}, "run_times": {"this_property": ["r²SCAN single point with electric field gradients, 2 runs (12 atoms, spin-polarised): 3.2 min (540 k-points) and 6.3 min (1,152 k-points) on 16 vCPUs (AMD EPYC).", "r²SCAN single point (12 atoms, 540 k-points, spin-polarised): 3.4 min on 16 vCPUs (AMD EPYC).", "Together these used 3.5 vCPU-hours."]}}